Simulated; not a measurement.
{"formula": "LaRuBN", "space_group": "P4/nmm", "property": "Mössbauer parameters", "of": {"nucleus": "99Ru"}, "method": {"name": "r²SCAN", "program": "dft", "known_error": "In our tests its isomer shifts missed 11 measured ones by 0.06 mm/s on average, of a range of 1.9."}, "notes": ["The parameters are for atoms at rest. Velocities are for the γ ray of 89.4 keV. The coupling is eQVzz, for the excited level's tabulated quadrupole moment Q of +231 mb (Stone, IAEA, INDC(NDS)-0833, 2021).", "The hyperfine field rests on the calculated magnetic order, leaves out its orbital and dipolar parts, which can be as large, and isn't given as a value. In our tests on two oxides, with parallel spins, it was 0.9 and 2.9 times the measured one.", "The isomer shift is against Ru metal, from the density at the nucleus by a straight line that is fitted to the measured shifts of 11 sites. Four of those are complex ions, which we calculated in salts of our own choice. We haven't compared this nucleus's calculated couplings with measured ones."], "caution": "Some of these results are doubtful; see the notes after them.", "structure": {"origin_choice": 2, "cell": {"a": 3.774, "c": 7.87}, "sites": [["La", "2c", 0.25, 0.25, 0.3297], ["Ru", "2a", 0.75, 0.25, 0], ["B", "2c", 0.25, 0.25, 0.8407], ["N", "2c", 0.25, 0.25, 0.6534]], "relaxed_in": "r²SCAN", "starting_structure": "a calculated one, made by putting other elements into a structure from the Materials Project or the Crystallography Open Database and relaxing it with the learned potential PET-OMat"}, "values": {"sites": {"Ru": {"isomer_shift_mm_per_s": -0.03, "quadrupole_coupling_mm_per_s": 0.71, "Vzz_1e21_V_per_m2": 9.14, "asymmetry": 0, "Vzz_axis": "along c", "contact_hyperfine_field_T": null}}}, "ground_state": {"method": "r²SCAN", "program": "dft", "energy_above_hull_meV_per_atom": 15, "magnetic_order": "antiferromagnetic", "kind_of_order_is_decided_in_this_method": false}, "notes_on_the_results": {"notes": ["The run for the nuclei lost most of the crystal's weak moments, so its values aren't those of the magnetic state.", "At Ru, a coarser mesh of k-points changes the quadrupole coupling by 0.06 mm/s.", "At Ru the calculation gives a contact hyperfine field of zero.", "By Löwdin's projections, Ru's d orbitals hold 7.26 electrons, and dxy + dx²−y² − (dxz + dyz)/2 − dz² is −0.22, with z along the axis of Vzz. These counts move charge from anions to cations, so they compare only between sites with like neighbours, and to about 0.03 electron. A positive imbalance makes Vzz more positive, but uneven p orbitals, which aren't counted, often outweigh it.", "The remaining notes are on the crystal's structure and ground state.", "The magnetic order is undecided, since the lowest states are too close to rank with confidence. Only some starts reach its moments, and DFT often gives such a metal moments that the real one lacks, so this one's may not be real."]}, "run_times": {"this_property": ["r²SCAN single point with electric field gradients, 2 runs (16 atoms, spin-polarised): 21 s (392 k-points) and 40 s (864 k-points) on 16 vCPUs (AMD EPYC).", "r²SCAN single point (16 atoms, 392 k-points, spin-polarised): 27 s on 16 vCPUs (AMD EPYC).", "Together these used 23 vCPU-minutes."]}}